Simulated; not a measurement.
{"formula": "Sc2Cu4Ga3Al", "space_group": "P-4m2", "property": "relaxed structure and formation energy", "method": {"name": "r²SCAN", "program": "dft", "known_error": "On alloys and other crystals with few anions or none in our tests, it missed measured formation enthalpies by 0.05 eV per atom and volumes by 1.5% on average. Its competing phases and elements may have used any of our builds. Put on one zero, their energies agreed within 0.13 meV per atom in nine of ten, but about one magnetic run in fifty ended in another state."}, "notes": ["A learned potential took the relaxation's first steps, and DFT finished it. No distortion of lower symmetry was looked for, except any that an order of spins or orbitals brings, so the crystal may be unstable against one.", "The hull is built from a list of measured and predicted phases of these elements, in the same method. Most of those were relaxed by a learned potential and then loosely by DFT, which in a few left the potential's cell as it was.", "In our tests the cohesive energies of 22 transition metals missed by 0.4 eV per atom on average, and a compound carries its elements' errors in proportion.", "The states at the Fermi level are averaged over about 0.1 eV.", "A label such as Cu1 counts that element's sites, in the structure's order.", "The formation energy is relative to hcp Sc (ferromagnetic in r²SCAN, unlike the real metal; the moments lower that metal by about 40 meV per Sc atom), fcc Cu, α-Ga and fcc Al.", "Our list of phases has no other structure of this formula, so none was compared."], "values": {"formation_energy_eV_per_atom": -0.377, "energy_above_hull_meV_per_atom": 80, "cohesive_energy_eV_per_atom": 3.95, "band_gap_eV": 0.0, "states_at_fermi_level_per_eV_per_atom": 0.48, "unenhanced_sommerfeld_coefficient_mJ_per_K2_per_mol_of_atoms": 1.13, "density_g_per_cm3": 6.15, "volume_Å3_per_atom": 15.66, "magnetic_order": "none", "dimensions_of_bonding": 3, "is_polar": false, "nearest_neighbours_Å": {"Cu–Ga": 2.31, "Cu–Al": 2.43, "Sc–Cu": 2.96}, "neighbours": {"Sc": "8 Cu (4 at 2.96 and 4 at 3.25 Å), 6 Ga (4 at 2.98 and 2 at 3.25 Å) and 2 Al at 3.25 Å", "Cu1 and Cu2": "4 Ga at 2.41 Å, 4 Cu at 2.74 Å and 4 Sc at 3.25 Å [distorted cuboctahedron]", "Cu3": "3 Ga (1 at 2.31 and 2 at 2.43 Å), 2 Al at 2.43 Å and 4 Sc at 2.96 Å", "Ga1": "4 Cu at 2.43 Å, 4 Al at 2.74 Å and 4 Sc at 3.25 Å [distorted cuboctahedron]", "Ga2": "5 Cu (1 at 2.31 and 4 at 2.41 Å) and 4 Sc at 2.98 Å", "Al": "4 Cu at 2.43 Å, 4 Ga at 2.74 Å and 4 Sc at 3.25 Å [distorted cuboctahedron]"}, "shortest_distances_of_other_pairs_Å": {"Sc–Sc": 3.87, "Ga–Ga": 3.87, "Al–Al": 3.87}, "lowest_mixture_of_other_formulas": [{"formula": "Sc2CuGa3", "space_group": "P3m1", "share_of_atoms": 0.6, "formation_energy_eV_per_atom": -0.629, "structure_is_by_analogy": true}, {"formula": "Cu3Al", "space_group": "Pmmn", "share_of_atoms": 0.4, "formation_energy_eV_per_atom": -0.199, "structure_is_from": "the Materials Project"}], "energy_above_that_mixture_meV_per_atom": 80}, "structure": {"cell": {"a": 3.875, "c": 10.43}, "sites": [["Sc", "2g", 0, 0.5, 0.2504], ["Cu", "1a", 0, 0, 0], ["Cu", "1b", 0.5, 0.5, 0], ["Cu", "2g", 0, 0.5, 0.6411], ["Ga", "1c", 0.5, 0.5, 0.5], ["Ga", "2g", 0, 0.5, 0.8622], ["Al", "1d", 0, 0, 0.5]], "relaxed_in": "r²SCAN", "before_relaxation": {"source": "a calculated one from the Alexandria database", "space_group": "P-4m2", "cell": {"a": 3.907, "c": 10.56}, "sites": [["Sc", "2g", 0, 0.5, 0.2508], ["Cu", "1a", 0, 0, 0], ["Cu", "1b", 0.5, 0.5, 0], ["Cu", "2g", 0, 0.5, 0.6406], ["Ga", "1c", 0.5, 0.5, 0.5], ["Ga", "2g", 0, 0.5, 0.8611], ["Al", "1d", 0, 0, 0.5]]}}, "notes_on_the_results": {"notes": ["No lower state came from starting with parallel or opposed spins."]}, "run_times": {"relaxation_and_ground_state": ["The learned potential PET-MAD, first guess at the structure, which DFT may not use (10 atoms): 9 s on 4 vCPUs (AMD EPYC).", "r²SCAN single point, 11 runs: from 11 s (10 atoms, 196 k-points, light settings) to 53 s (20 atoms, 98 k-points, spin-polarised, light settings) on 4 vCPUs (AMD EPYC), summing to 4.4 min.", "r²SCAN single point, 2 runs (20 atoms, spin-polarised, light settings): 21 s (100 k-points) and 26 s (128 k-points) on 16 vCPUs (AMD EPYC).", "r²SCAN relaxation (10 atoms, 256 k-points, 7 steps): 33 s on 4 vCPUs (AMD EPYC).", "r²SCAN relaxation (10 atoms, 588 k-points, 7 steps): 23 s on 16 vCPUs (AMD EPYC).", "r²SCAN single point with band energies (10 atoms, 294 k-points, bands at 149 k-points): 13 s on 16 vCPUs (AMD EPYC).", "Together these used 42 vCPU-minutes."]}}